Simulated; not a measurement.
{"formula": "C8H24InPSi2", "space_group": "P-1", "property": "Bader charges", "method": {"name": "r²SCAN+rVV10, with Bader's analysis of the density", "program": "our DFT code", "known_error": "In our tests on over 100 crystals, our DFT code's and VASP's mean charges of an element differed by 0.01 e in the median, and by about 0.3 e at most, in perchlorates, where our DFT code's match a calculation with all the electrons."}, "notes": ["Sites are numbered by element in the order of the structure's list, and are given only where an element's atoms differ by 0.05 e or more.", "A Bader charge is not an oxidation state: in a salt it's usually smaller, and in an alloy it also counts how the atoms share the space.", "Our own script averages the atoms' charges, and gives any maximum of the density on a bond between two like atoms of a non-metal or metalloid to those atoms.", "The remaining notes are on the crystal's structure and ground state.", "In a crystal of molecules, the gap in r²SCAN+rVV10 was typically 35 to 45% narrower than by G₀W₀ in our tests."], "values": {"mean_charges_e": {"In": 1.15, "Si": 2.79, "C": -0.7, "P": -1.6, "H": 0.02}, "charges_of_unlike_sites_e": {"C1": -0.79, "C2": -0.41, "C3": -0.79, "C4": -0.78, "C5": -0.42, "C6": -0.78, "C7": -0.79, "C8": -0.81}, "mean_basin_volumes_Å3": {"In": 21.3, "Si": 5.3, "C": 14.2, "P": 30.9, "H": 7.2}}, "structure": {"cell": {"a": 9.098, "b": 9.261, "c": 9.454, "alpha": 77.65, "beta": 83.03, "gamma": 65.6}, "sites": [["In", "2i", 0.0471, 0.1569, 0.0701], ["Si", "2i", 0.1862, 0.1203, 0.6519], ["Si", "2i", 0.2479, 0.6872, 0.2508], ["C", "2i", 0.117, 0.1587, 0.4632], ["C", "2i", 0.133, 0.6214, 0.8672], ["C", "2i", 0.2502, 0.2833, 0.6695], ["C", "2i", 0.2258, 0.4902, 0.2926], ["C", "2i", 0.2993, 0.1178, 0.0788], ["C", "2i", 0.318, 0.7205, 0.4147], ["C", "2i", 0.3619, 0.9213, 0.6902], ["C", "2i", 0.4003, 0.6863, 0.0991], ["P", "2i", 0.0103, 0.887, 0.1809], ["H", "2i", 0.0187, 0.2774, 0.4371], ["H", "2i", 0.0757, 0.0687, 0.4462], ["H", "2i", 0.0681, 0.557, 0.837], ["H", "2i", 0.1516, 0.4025, 0.6496], ["H", "2i", 0.2099, 0.5437, 0.9565], ["H", "2i", 0.1464, 0.4838, 0.3879], ["H", "2i", 0.1759, 0.4708, 0.2024], ["H", "2i", 0.2165, 0.1569, 0.3849], ["H", "2i", 0.2352, 0.7193, 0.5083], ["H", "2i", 0.21, 0.6438, 0.7748], ["H", "2i", 0.2934, 0.2656, 0.7773], ["H", "2i", 0.3067, 0.2327, 0.078], ["H", "2i", 0.3529, 0.0348, 0.1774], ["H", "2i", 0.3303, 0.8357, 0.3941], ["H", "2i", 0.3309, 0.8214, 0.6821], ["H", "2i", 0.3483, 0.284, 0.5903], ["H", "2i", 0.3435, 0.3901, 0.3146], ["H", "2i", 0.3701, 0.068, -0.0139], ["H", "2i", 0.3657, 0.6699, -0.001], ["H", "2i", 0.4059, 0.8996, 0.7984], ["H", "2i", 0.4192, 0.7981, 0.0768], ["H", "2i", 0.4366, 0.6253, 0.4433], ["H", "2i", 0.4619, 0.9193, 0.6122], ["H", "2i", 0.4838, 0.4127, 0.8703]], "relaxed_in": "r²SCAN+rVV10", "starting_structure": "a calculated one from the Materials Project"}, "ground_state": {"method": "r²SCAN+rVV10", "program": "our DFT code", "energy_above_hull_meV_per_atom": 72, "magnetic_order": "none"}, "run_times": {"this_property": ["Our DFT code, r²SCAN+rVV10 single point with Bader charges (72 atoms, 4×4×4 k-mesh): 48 s on 16 vCPUs (AMD EPYC)."]}}